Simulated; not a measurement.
{"formula": "Sr2CaIrO6", "space_group": "I4/m", "property": "refractive index and optical absorption", "method": {"name": "r²SCAN by independent particles, moved to HSE06's gap, without excitons, local fields, phonons or spin–orbit coupling", "program": "dft", "known_error": "We have no test on magnets, and in our tests on 54 other crystals with direct gaps over 1.2 eV, it missed the refractive index measured below the gap by 3% on average."}, "notes": ["Spin–orbit coupling, which is left out, may change the gap and this spectrum.", "The onsets share the error of HSE06's gap. In our one test on a magnet of a 4d or 5d metal HSE06's gap was about 2 eV wider than the measured one, and in 44 magnetic insulators of 3d metals it missed by 0.7 eV on average.", "The remaining notes are on the crystal's structure and ground state.", "The magnetic orders were compared without spin–orbit coupling, which is strong on Ir, and can change which is lowest.", "r²SCAN can choose the wrong magnetic order, or give one to a crystal that really has none."], "caution": "Some of these results are doubtful; see the notes after them.", "values": {"refractive_index_at_long_wavelengths": 2.33, "electronic_permittivity": 5.43, "refractive_index_at_589_nm": 2.81, "refractive_index_at_589_nm_by_polarisation": {"across c": 2.74, "along c": 2.96}, "birefringence_at_long_wavelengths": 0.037, "birefringence_at_589_nm": 0.219, "abbe_number": null, "onset_of_direct_absorption_at_1_per_μm_eV": 2.08, "onset_above_band_gap_eV": 0.35, "onset_of_direct_absorption_at_10_per_μm_eV": 2.43, "direct_absorption_at_589_nm_per_μm": 1.4, "efficiency_of_an_ideal_solar_cell_0.5_μm_thick_by_direct_absorption_percent": 16.4}, "structure": {"cell": {"a": 5.744, "c": 8.324}, "sites": [["Sr", "4d", 0, 0.5, 0.25], ["Ca", "2a", 0, 0, 0], ["Ir", "2b", 0, 0, 0.5], ["O", "4e", 0, 0, 0.2684], ["O", "8h", 0.2105, 0.3319, 0]], "relaxed_in": "r²SCAN", "starting_structure": "a calculated one from the Open Quantum Materials Database"}, "ground_state": {"method": "r²SCAN", "program": "dft", "energy_above_hull_meV_per_atom": 13, "magnetic_order": "antiferromagnetic"}, "notes_on_the_results": {"notes": ["Every transition is moved up by 1.16 eV, which makes the least direct gap 2.02 eV, as in HSE06. The band gap in HSE06 is 1.73 eV, and without phonons nothing is absorbed between the two.", "The transition across r²SCAN's least direct gap is weak: its Kane energy 2|p|²/m is 0.04 eV, as a mean over polarisations (0.06 across c and 0.00 along c). That is summed over the 2 transitions within about 0.03 eV of the lowest. The first transition at that point whose mean Kane energy is 1 eV or more lies 0.83 eV higher.", "The polarisations' onsets lie close together: their spread, from where one reaches 1 per μm to where all do, is 0.06 eV.", "Up to 9 eV, the mean ε₂, smoothed by 0.1 eV, has peaks of 7.8 at 2.5 eV, 8.4 at 3.9 eV, 1.5 at 5.4 eV and 5.5 at 7.7 eV.", "Light of 589 nm lies above the direct gap, so the index there is the real part of a complex one, which we haven't tested and which can change fast with the wavelength. The mean index rises by 0.3968 from 656 to 486 nm, for an Abbe number of 4.6, which doesn't count, since the crystal absorbs at or near those wavelengths.", "Sunlight (AM1.5G) offers 21.7 mA/cm² above the band gap of 1.73 eV, of which a film 500 nm thick on a mirror, with no reflection at its front, absorbs 12.6 by direct transitions. With only the radiative loss of a perfect absorber with that gap, a film's efficiency would be 16.4%. That is as uncertain as the absorption near the edge.", "The shift exceeds the gap that it corrects, so the strength of the absorption near the edge is uncertain. Where that absorption is strong, the index is uncertain too, even at long wavelengths. In a magnet one shift for all transitions is crude, and those within an ion's own shell, which colour many such crystals, are missing. If p, d or f levels of Ir form a band edge, spin–orbit coupling mixes them, which can brighten a weak or forbidden transition, though not one that parity forbids.", "HSE06 can hold up moments and open a false gap in a compound of a 4d or 5d metal that is really a metal, as many ruthenates and molybdates are.", "The remaining notes are on the crystal's structure and ground state.", "The crystal lies 13 meV per atom above another structure of this formula, one from the Materials Project in space group P2_1/c.", "Without a U, the gap in r²SCAN of a compound with moments on an open d shell can be several times too narrow."]}, "run_times": {"this_property": ["HSE06 single point with band energies (20 atoms, 32 k-points, bands at 1 k-point, spin-polarised): 23 s on 16 vCPUs (AMD EPYC).", "r²SCAN single point with independent-particle optics (20 atoms, 150 k-points, 75-point k-mesh for the optics, 183 bands, k·p interpolation between the k-points, spin-polarised): 50 s on 16 vCPUs (AMD EPYC).", "r²SCAN single point with independent-particle optics (20 atoms, 150 k-points, 1 k-point for the optics, 66 empty bands, spin-polarised): 26 s on 16 vCPUs (AMD EPYC).", "Together these used 26 vCPU-minutes."]}}